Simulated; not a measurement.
{"molecule": "LaCl2(NMe2)", "what": "How dichloro(dimethylamido)lanthanum ionises, takes up an electron and breaks into ions, in the gas", "formula": "C2H6Cl2LaN", "ligands": {"NMe2": "dimethylamido"}, "about": "Each species is calculated as one molecule in vacuum, in its lowest form found. Molecules are chosen to fill series, and some have never been made.", "series": ["The ions of MCl2(NMe2), in the gas", "The ions of LaCl2X, in the gas", "The ions of LaCl₃₋ₙ(NMe2)ₙ, in the gas", "Ions by the loss of Cl from MCl2(NMe2), in the gas", "Ions by the loss of Cl from LaCl2X, in the gas", "Ions by the loss of NMe2 from MCl2(NMe2), in the gas", "Ions by the loss of X from LaCl2X, in the gas"], "method": {"program": "PySCF 2.15.1, with density fitting. Our own code converges most of its orbitals, by direct minimisation, moves the atoms, and does some of its sums in a faster order.", "structures": "Relaxed in ωB97X-D3(BJ) and def2-TZVP (def2-SVP on C and H past 12 atoms), with core potentials beyond Kr, and with diffuse s and p functions for an anion. Differences of its forces gave the harmonic vibrations. Hirshfeld's charges and spins rest on spherical, spin-restricted Hartree–Fock atoms in their ground configurations, with fractional fillings.", "search": "A neutral's shapes, conformers and spins were searched with the learned potential OrbMol-v2, and then with DFT. Each ion was relaxed in its likely spins, first in def2-SVP, from the neutral's structure, from forms that the potential proposed and, with up to 8 atoms, from stretched and bent ones. NMe2⁺ also started with a hydrogen moved on to the radical's N, O or S. An ion is given in the lowest form that any start reached, even if its bonds changed. Other isomers weren't searched for, and may lie lower.", "energies": "Differences of single points on those structures, with all electrons and scalar relativity (X2C), in x2c-TZVPPall with diffuse s, p and d functions (on H, x2c-TZVPall with a diffuse s). Each electronic state is the lowest found in ωB97X-D3(BJ), and the other methods start from it. Open shells are unrestricted, and so is a singlet where that was found to lower it. The main method is ωB97M-V, whose VV10 term is added after convergence, and B2GP-PLYP is a double hybrid. Each species has the spin that is lowest in ωB97M-V, unless all three other functionals put another lower. PBE0, and r²SCAN more so, tend to spread a hole or an extra electron too widely, which makes such ions too stable. An anion counts only if it holds its electron, in ωB97M-V and at its own structure, since the energy of one that doesn't depends on the basis.", "CCSD(T)": "On BHandHLYP's determinant of the same state, in x2c-QZVPPall with diffuse s to f functions (on H, x2c-TZVPPall with diffuse s and p). The empty orbitals are cut to the natural ones with fillings over about 10⁻⁴, and MP2 adds the rest. The valence is correlated, with the outer core of groups 1 to 12 and the filled d shell of groups 13 and 14. It isn't extrapolated to a complete basis.", "shared_terms": "Every method's value includes the same spin–orbit shift, from two-component X2C with Boettger's screening, in a split-valence basis, with 30% exact and 70% non-collinear Slater exchange, whose spin part is scaled where a transition metal's spin would otherwise change. In tests that scaling itself lowered a state by up to 0.14 eV (2% of an ionisation energy), and which states had it isn't recorded. The shift can also miss much of a degenerate level's lowering, which matters most in small radicals of heavy metals. Adiabatic values and thresholds are for 0 K, with the same unscaled zero-point energies. Vertical ones have none. An affinity is positive where the anion lies below the neutral.", "neutrals_whose_search_was_refined_in_PBE0-D3(BJ)_in_dft": ["LaCl2(NMe2)", "LaCl2", "NMe2"]}, "checks_against_measurements": ["On 24 measured vertical ionisation energies of transition metals' compounds (d⁰ and d¹⁰ halides and oxides, metallocenes and two carbonyls), ωB97M-V is off by a mean of 0.22 eV (2.3%), which passes the limit of 5% that was set beforehand, as do its trends. It had no case like this one, so this counts as unchecked.", "On 23 measured adiabatic ionisation energies of transition metals' compounds (small oxides, carbonyls, Cp compounds and three monofluorides), ωB97M-V is off by a mean of 0.22 eV (2.9%), which passes the limit of 5% that was set beforehand, as do its trends. It had no case like this one, so this counts as unchecked.", "On 36 measured adiabatic electron affinities of transition metals' compounds (mostly oxides and carbonyls, with only two halides), ωB97M-V is off by a mean of 0.20 eV (9.8%), which passes the limit of 12% that was set beforehand, as do its trends. It had no case like this one, so this counts as unchecked.", "On 14 measured vertical detachment energies (two thirds of them of metal halides' closed-shell anions), ωB97M-V is off by a mean of 0.13 eV (2.7%), but that is too few to judge. It gave no value for 1 more. Its mean signed error is -2.0%, and its largest is 0.22 eV. Its differences between related molecules are 17% off, and 5 of the 5 that are clearly not zero have the right sign. The other methods' mean errors are PBE0-D3(BJ) 11.1% on 14, r²SCAN-D4 15.0% on 14, B2GP-PLYP-D3(BJ) 5.4% on 14, CCSD(T) 1.2% on 14.", "On 16 measured thresholds of dissociative ionisation (of halomethanes, three hydrides and three carbonyls), ωB97M-V is off by a mean of 0.25 eV (2.1%), which passes the limit of 3% that was set beforehand, as do its trends. It had no case like this one, so this counts as unchecked.", "Vertical affinities and the other thresholds have no check of their own."], "check_of_the_search": "120 of these molecules, of up to 25 atoms, were drawn at random and calculated again from other starts, with twice the search. Of 63 main-group ones, 59 kept their ionisation energies and adiabatic affinity within 0.05 eV (about 0.5% of an ionisation energy), and in 1 a value changed by over 0.2 eV or only one search found the ion. Of 57 with a transition metal, 54 kept their ionisation energies and adiabatic affinity within 0.05 eV (about 0.5% of an ionisation energy), and in none a value changed by over 0.2 eV or only one search found the ion.", "check_in_a_second_code": "Psi4 1.11 repeated ωB97M-V's single points for 56 small molecules drawn at random, from its own first guess and with no search for the electronic state. Of 99 adiabatic ionisation energies and affinities, 88 agree within 0.02 eV (about 0.2% of an ionisation energy, or 1% of an affinity), and 9 differ by over 0.1 eV. In 8 of those Psi4's total energies are the higher, as they would be if it stopped in a higher state. The median difference is 0.3 meV. ", "ionisation": {"vertical_ionisation_energy": {"eV": {"ωB97M-V": 8.39, "PBE0-D3(BJ)": 8.27, "r²SCAN-D4": 8.18, "B2GP-PLYP-D3(BJ)": 8.43, "CCSD(T)": 8.53}, "agreement": "They agree on its sign, and span 0.35 eV (4% of ωB97M-V's).", "of_which_eV": {"spin–orbit": 0.0}}, "adiabatic_ionisation_energy": {"eV": {"ωB97M-V": 7.6, "PBE0-D3(BJ)": 7.5, "r²SCAN-D4": 7.4, "B2GP-PLYP-D3(BJ)": 7.63, "CCSD(T)": 7.71}, "agreement": "They agree on its sign, and span 0.31 eV (4% of ωB97M-V's).", "of_which_eV": {"zero-point": -0.03, "spin–orbit": 0.0}}, "the_ion's_relaxation_from_the_neutral's_structure_in_ωB97M-V_eV": -0.75, "the_orbital_that_is_emptied_in_ωB97M-V": {"percent_on": {"N 2p": 68, "H 1s": 17, "La 5d": 9}, "rms_radius_Å": 1.6, "without_that_electron_it_is_a": "doublet"}}, "attachment": {"vertical_electron_affinity": {"eV": {"ωB97M-V": 0.74, "PBE0-D3(BJ)": 0.9, "r²SCAN-D4": 0.94, "B2GP-PLYP-D3(BJ)": 0.87, "CCSD(T)": 0.89}, "agreement": "They agree on its sign, and span 0.20 eV (27% of ωB97M-V's).", "of_which_eV": {"spin–orbit": 0.0}}, "adiabatic_electron_affinity": {"eV": {"ωB97M-V": 0.87, "PBE0-D3(BJ)": 0.98, "r²SCAN-D4": 1.01, "B2GP-PLYP-D3(BJ)": 0.97, "CCSD(T)": 1.02}, "agreement": "They agree on its sign, and span 0.15 eV (17% of ωB97M-V's).", "of_which_eV": {"zero-point": 0.03, "spin–orbit": 0.01}}, "anion's_vertical_detachment_energy": {"eV": {"ωB97M-V": 0.98, "PBE0-D3(BJ)": 1.11, "r²SCAN-D4": 1.1, "B2GP-PLYP-D3(BJ)": 1.07, "CCSD(T)": 1.12}, "agreement": "They agree on its sign, and span 0.14 eV (14% of ωB97M-V's).", "of_which_eV": {"spin–orbit": 0.0}}, "the_ion's_relaxation_from_the_neutral's_structure_in_ωB97M-V_eV": -0.08, "the_extra_electron's_orbital_in_the_relaxed_anion_in_ωB97M-V": {"percent_on": {"La 6s": 45, "La 5d": 34, "beyond the free atoms' filled and partly filled shells": 19}, "rms_radius_Å": 2.6, "without_that_electron_it_is_a": "singlet"}}, "breaking": {"a_threshold_is": "The least energy that an electron has to bring, for two parts at rest in their lowest forms. An ion can appear later than that, since no barrier or rate of breaking is calculated, and attachment happens only at the molecule's resonances, which aren't calculated either. A negative threshold means that the step gives out energy. To break a bond into neutrals or an ion pair, an electron usually has to excite the molecule first, which can take several eV more than the energy given. Only the breaks that are listed were calculated, and another, such as one within a ligand or the loss of H2 or HX, may need less.", "breaks": [{"parts": [{"species": "LaCl(NMe2)", "name": "chloro(dimethylamido)lanthanum", "spins": {"LaCl(NMe2)": "doublet", "LaCl(NMe2)⁺": "singlet", "LaCl(NMe2)⁻": "singlet"}, "in_ωB97M-V_eV": {"adiabatic ionisation energy": 5.07, "adiabatic electron affinity": 0.86}}, {"species": "Cl", "name": "chlorine atom", "spins": {"Cl": "doublet", "Cl⁺": "triplet", "Cl⁻": "singlet"}, "in_ωB97M-V_eV": {"adiabatic ionisation energy": 12.99, "adiabatic electron affinity": 3.59}}], "thresholds": [{"bond dissociation energy at 0 K": "LaCl2(NMe2) → LaCl(NMe2) + Cl", "eV": {"ωB97M-V": 5.45, "PBE0-D3(BJ)": 5.3, "r²SCAN-D4": 5.32, "B2GP-PLYP-D3(BJ)": 5.36, "CCSD(T)": 5.31}, "agreement": "They agree on its sign, and span 0.15 eV (3% of ωB97M-V's).", "of_which_eV": {"zero-point": -0.03, "spin–orbit": -0.04}}, {"dissociative ionisation": "e⁻ + LaCl2(NMe2) → LaCl(NMe2)⁺ + Cl + 2 e⁻", "eV": {"ωB97M-V": 10.52, "PBE0-D3(BJ)": 10.45, "r²SCAN-D4": 10.45, "B2GP-PLYP-D3(BJ)": 10.51, "CCSD(T)": 10.46}, "agreement": "They agree on its sign, and span 0.07 eV (1% of ωB97M-V's).", "of_which_eV": {"zero-point": -0.01, "spin–orbit": -0.06}, "dissociation_energy_of_LaCl2(NMe2)⁺_into_these_in_ωB97M-V_eV": 2.92}, {"dissociative ionisation": "e⁻ + LaCl2(NMe2) → LaCl(NMe2) + Cl⁺ + 2 e⁻", "eV": {"ωB97M-V": 18.44, "PBE0-D3(BJ)": 18.28, "r²SCAN-D4": 18.35, "B2GP-PLYP-D3(BJ)": 18.24, "CCSD(T)": 18.21}, "agreement": "They agree on its sign, and span 0.23 eV (1% of ωB97M-V's).", "of_which_eV": {"zero-point": -0.03, "spin–orbit": -0.01}, "dissociation_energy_of_LaCl2(NMe2)⁺_into_these_in_ωB97M-V_eV": 10.84}, {"dissociative attachment": "e⁻ + LaCl2(NMe2) → LaCl(NMe2)⁻ + Cl", "eV": {"ωB97M-V": 4.59, "PBE0-D3(BJ)": 4.56, "r²SCAN-D4": 4.51, "B2GP-PLYP-D3(BJ)": 4.5, "CCSD(T)": 4.26}, "agreement": "They agree on its sign, and span 0.33 eV (7% of ωB97M-V's).", "of_which_eV": {"zero-point": -0.06, "spin–orbit": -0.06}, "dissociation_energy_of_LaCl2(NMe2)⁻_into_these_in_ωB97M-V_eV": 5.46}, {"dissociative attachment": "e⁻ + LaCl2(NMe2) → LaCl(NMe2) + Cl⁻", "eV": {"ωB97M-V": 1.87, "PBE0-D3(BJ)": 1.78, "r²SCAN-D4": 1.75, "B2GP-PLYP-D3(BJ)": 1.85, "CCSD(T)": 1.78}, "agreement": "They agree on its sign, and span 0.12 eV (6% of ωB97M-V's).", "of_which_eV": {"zero-point": -0.03, "spin–orbit": 0.0}, "dissociation_energy_of_LaCl2(NMe2)⁻_into_these_in_ωB97M-V_eV": 2.73}, {"ion pair": "e⁻ + LaCl2(NMe2) → LaCl(NMe2)⁺ + Cl⁻ + e⁻", "eV": {"ωB97M-V": 6.93, "PBE0-D3(BJ)": 6.93, "r²SCAN-D4": 6.88, "B2GP-PLYP-D3(BJ)": 7.0, "CCSD(T)": 6.93}, "agreement": "They agree on its sign, and span 0.12 eV (2% of ωB97M-V's).", "of_which_eV": {"zero-point": -0.01, "spin–orbit": -0.02}}]}, {"parts": [{"species": "LaCl2", "name": "lanthanum dichloride", "spins": {"LaCl2": "doublet", "LaCl2⁺": "singlet", "LaCl2⁻": "singlet"}, "in_ωB97M-V_eV": {"adiabatic ionisation energy": 5.86, "adiabatic electron affinity": 1.28}}, {"species": "NMe2", "name": "dimethylaminyl radical", "spins": {"NMe2": "doublet", "NMe2⁺": "singlet", "NMe2⁻": "singlet"}, "in_ωB97M-V_eV": {"adiabatic ionisation energy, to NMe2⁺ (rearranged)": 5.76, "adiabatic electron affinity": 0.47}, "notes": ["NMe2⁺ has 1 stretched or broken C–H bond (1.97 Å) and 1 new N–H contact at a bonding distance (1.02 Å).", "In the search's def2-SVP, the lowest form with the neutral's bonds is a triplet 3.2 eV higher, which may not be a minimum."]}], "thresholds": [{"bond dissociation energy at 0 K": "LaCl2(NMe2) → LaCl2 + NMe2", "eV": {"ωB97M-V": 3.78, "PBE0-D3(BJ)": 3.6, "r²SCAN-D4": 3.48, "B2GP-PLYP-D3(BJ)": 3.72, "CCSD(T)": 3.81}, "agreement": "They agree on its sign, and span 0.33 eV (9% of ωB97M-V's).", "of_which_eV": {"zero-point": -0.1, "spin–orbit": 0.0}}, {"dissociative ionisation": "e⁻ + LaCl2(NMe2) → LaCl2⁺ + NMe2 + 2 e⁻", "eV": {"ωB97M-V": 9.63, "PBE0-D3(BJ)": 9.53, "r²SCAN-D4": 9.41, "B2GP-PLYP-D3(BJ)": 9.68, "CCSD(T)": 9.75}, "agreement": "They agree on its sign, and span 0.34 eV (4% of ωB97M-V's).", "of_which_eV": {"zero-point": -0.09, "spin–orbit": -0.01}, "dissociation_energy_of_LaCl2(NMe2)⁺_into_these_in_ωB97M-V_eV": 2.04}, {"dissociative ionisation": "e⁻ + LaCl2(NMe2) → LaCl2 + NMe2⁺ (rearranged) + 2 e⁻", "eV": {"ωB97M-V": 9.54, "PBE0-D3(BJ)": 9.48, "r²SCAN-D4": 9.47, "B2GP-PLYP-D3(BJ)": 9.46, "CCSD(T)": 9.54}, "agreement": "They agree on its sign, and span 0.08 eV (1% of ωB97M-V's).", "of_which_eV": {"zero-point": 0.05, "spin–orbit": 0.0}, "dissociation_energy_of_LaCl2(NMe2)⁺_into_these_in_ωB97M-V_eV": 1.94}, {"dissociative attachment": "e⁻ + LaCl2(NMe2) → LaCl2⁻ + NMe2", "eV": {"ωB97M-V": 2.5, "PBE0-D3(BJ)": 2.48, "r²SCAN-D4": 2.29, "B2GP-PLYP-D3(BJ)": 2.46, "CCSD(T)": 2.35}, "agreement": "They agree on its sign, and span 0.21 eV (8% of ωB97M-V's).", "of_which_eV": {"zero-point": -0.1, "spin–orbit": -0.01}, "dissociation_energy_of_LaCl2(NMe2)⁻_into_these_in_ωB97M-V_eV": 3.36}, {"dissociative attachment": "e⁻ + LaCl2(NMe2) → LaCl2 + NMe2⁻", "eV": {"ωB97M-V": 3.31, "PBE0-D3(BJ)": 3.2, "r²SCAN-D4": 3.08, "B2GP-PLYP-D3(BJ)": 3.26, "CCSD(T)": 3.3}, "agreement": "They agree on its sign, and span 0.23 eV (7% of ωB97M-V's).", "of_which_eV": {"zero-point": -0.17, "spin–orbit": 0.0}, "dissociation_energy_of_LaCl2(NMe2)⁻_into_these_in_ωB97M-V_eV": 4.18}, {"ion pair": "e⁻ + LaCl2(NMe2) → LaCl2⁻ + NMe2⁺ (rearranged) + e⁻", "eV": {"ωB97M-V": 8.25, "PBE0-D3(BJ)": 8.37, "r²SCAN-D4": 8.28, "B2GP-PLYP-D3(BJ)": 8.19, "CCSD(T)": 8.09}, "agreement": "They agree on its sign, and span 0.28 eV (3% of ωB97M-V's).", "of_which_eV": {"zero-point": 0.05, "spin–orbit": -0.01}}]}], "notes": ["In ωB97M-V the lowest dissociative ionisation here is e⁻ + LaCl2(NMe2) → LaCl2 + NMe2⁺ (rearranged) + 2 e⁻, at 9.54 eV. Another is lower in r²SCAN-D4.", "Of the thresholds given, the lowest whose ion keeps its own bonds is e⁻ + LaCl2(NMe2) → LaCl2⁺ + NMe2 + 2 e⁻, at 9.63 eV.", "In ωB97M-V the lowest dissociative attachment here is e⁻ + LaCl2(NMe2) → LaCl(NMe2) + Cl⁻, at 1.87 eV. It's the lowest in the other methods too."]}, "structures": [{"species": "LaCl2(NMe2)", "spin": "singlet", "in_ωB97X-D3(BJ)": {"parts": [{"part": "La", "count": 1, "Hirshfeld_charge_e": 0.94}, {"part": "Cl", "count": 2, "distances_Å": {"La–Cl": 2.634}, "Hirshfeld_charge_e": -0.36}, {"part": "NMe2", "count": 1, "distances_Å": {"La–N": 2.236}, "Hirshfeld_charge_e": -0.21}], "angles_degrees": {"Cl–La–Cl": [128], "Cl–La–N": [115, 116]}, "zero_point_energy_eV": 2.261, "atoms_Å": "La 0.000 0.000 0.000; Cl 0.475 1.830 1.834; Cl -2.275 -1.194 -0.568; C 1.898 -1.801 -2.080; N 1.806 -0.762 -1.076; C 3.093 -0.177 -0.750; H 2.540 -2.632 -1.752; H 2.310 -1.423 -3.027; H 0.905 -2.215 -2.293; H 2.980 0.605 0.014; H 3.570 0.289 -1.625; H 3.796 -0.922 -0.350"}}, {"species": "LaCl2(NMe2)⁺", "spin": "doublet", "⟨S²⟩_in_ωB97M-V": 0.75, "starts_relaxed": {"by the learned potential": 22, "by DFT": 2}, "in_ωB97X-D3(BJ)": {"parts": [{"part": "La", "count": 1, "Hirshfeld_charge_e": 1.12, "Hirshfeld_spin": 0.03}, {"part": "Cl", "count": 2, "distances_Å": {"La–Cl": 2.529}, "Hirshfeld_charge_e": -0.24, "Hirshfeld_spin": 0.0}, {"part": "NMe2", "count": 1, "distances_Å": {"La–N": 2.526}, "Hirshfeld_charge_e": 0.36, "Hirshfeld_spin": 0.96}], "angles_degrees": {"Cl–La–Cl": [113], "Cl–La–N": [93, 96]}, "zero_point_energy_eV": 2.231, "atoms_Å": "La 0.000 0.000 0.000; Cl 1.777 1.270 1.275; Cl -1.414 -1.494 1.471; C 1.319 -3.210 -0.660; N 1.626 -1.804 -0.695; C 3.013 -1.501 -0.930; H 1.957 -3.710 0.081; H 1.548 -3.664 -1.633; H 0.273 -3.381 -0.405; H 3.162 -0.436 -1.111; H 3.410 -2.092 -1.763; H 3.588 -1.773 -0.033"}}, {"species": "LaCl2(NMe2)⁻", "spin": "doublet", "⟨S²⟩_in_ωB97M-V": 0.75, "starts_relaxed": {"by the learned potential": 22, "by DFT": 2}, "in_ωB97X-D3(BJ)": {"parts": [{"part": "La", "count": 1, "Hirshfeld_charge_e": 0.23, "Hirshfeld_spin": 0.94}, {"part": "Cl", "count": 2, "distances_Å": {"La–Cl": 2.69}, "Hirshfeld_charge_e": -0.43, "Hirshfeld_spin": 0.01}, {"part": "NMe2", "count": 1, "distances_Å": {"La–N": 2.294}, "Hirshfeld_charge_e": -0.38, "Hirshfeld_spin": 0.03}], "angles_degrees": {"Cl–La–Cl": [119], "Cl–La–N": [108]}, "zero_point_energy_eV": 2.232, "atoms_Å": "La 0.000 0.000 0.000; Cl 0.556 1.241 2.321; Cl -1.919 -1.885 -0.028; C 1.948 -2.091 -1.661; N 1.936 -0.951 -0.781; C 3.262 -0.536 -0.406; H 2.443 -2.969 -1.206; H 2.471 -1.887 -2.613; H 0.924 -2.396 -1.912; H 3.218 0.317 0.283; H 3.871 -0.225 -1.274; H 3.825 -1.337 0.108"}}], "run_times": ["ωB97X-D3(BJ) relaxations of a neutral species, with its vibrations, and its single points in four functionals and with spin–orbit coupling, and its ions at that structure, its Hartree–Fock orbitals and its dipole in small fields, in PySCF, 2 runs (11 to 12 atoms): 884 to 1,755 s each on 8 vCPUs (AMD EPYC).", "CCSD(T) in a quadruple-zeta basis, in PySCF, 12 runs (11 to 12 atoms): 293 to 4,790 s each on 16 vCPUs (AMD EPYC, Intel Xeon).", "search over the ions' shapes, conformers and spins, with the learned potential OrbMol-v2, 4 runs (3 to 12 atoms): 16 to 78 s each on 4 vCPUs (AMD EPYC).", "ωB97X-D3(BJ) relaxations of a cation, with its vibrations, and its single points in four functionals and with spin–orbit coupling, in PySCF, 2 runs (11 to 12 atoms): 729 to 1,150 s each on 8 vCPUs (AMD EPYC, Intel Xeon).", "ωB97X-D3(BJ) relaxations of an anion, with its vibrations, and its single points in four functionals and with spin–orbit coupling, in PySCF, 2 runs (11 to 12 atoms): 1,212 to 2,546 s each on 8 vCPUs (AMD EPYC, Intel Xeon).", "search over shapes, conformers and spins, with the learned potential OrbMol-v2 (11 atoms): 37 s on 4 vCPUs (AMD EPYC).", "ωB97X-D3(BJ) relaxations of a neutral species, with its vibrations, and its single points in four functionals and with spin–orbit coupling, and its ions at that structure, its Hartree–Fock orbitals and its dipole in small fields, in PySCF, 3 runs (1 to 9 atoms): 20 to 369 s each on 4 vCPUs (AMD EPYC).", "CCSD(T) in a quadruple-zeta basis, in PySCF, 6 runs (1 to 9 atoms): 6 to 250 s each on 4 vCPUs (AMD EPYC, Intel Xeon).", "ωB97X-D3(BJ) relaxations of a cation, with its vibrations, and its single points in four functionals and with spin–orbit coupling, in PySCF, 3 runs (1 to 9 atoms): 14 to 185 s each on 4 vCPUs (AMD EPYC, Intel Xeon).", "ωB97X-D3(BJ) relaxations of an anion, with its vibrations, and its single points in four functionals and with spin–orbit coupling, in PySCF, 3 runs (1 to 9 atoms): 13 to 654 s each on 4 vCPUs (AMD EPYC).", "CCSD(T) in a quadruple-zeta basis, in PySCF, 3 runs (3 atoms): 60 to 403 s each on 8 vCPUs (AMD EPYC)."]}